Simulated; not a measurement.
{"formula": "C6H7ClO4S", "space_group": "P2_12_12_1", "property": "refractive index and optical absorption", "method": {"name": "r²SCAN+rVV10 by independent particles, moved to HSE06's gap, without excitons, local fields, phonons or spin–orbit coupling", "program": "dft", "known_error": "In our tests on three crystals of molecules or rare-gas atoms the refractive index was 6 to 9% too high, partly because their relaxed cells are denser than the measured ones."}, "notes": ["Local fields, which are strong in a molecule or a molecular ion, would lower the index most along its bonds, and can halve the birefringence, though they hardly changed a carbonate's.", "The onsets rest on HSE06's gap, which is too narrow in such crystals, and leave out excitons, which lower a real edge and so take back much of that error, or reverse it. In our two tests, that gap lay 0.3 and 0.4 eV above the measured edge of absorption.", "The remaining notes are on the crystal's structure and ground state.", "In a crystal of molecules, the gap in r²SCAN+rVV10 was typically 35 to 45% narrower than by G₀W₀ in our tests."], "values": {"refractive_index_at_long_wavelengths": 1.66, "electronic_permittivity": 2.75, "refractive_index_at_589_nm": 1.68, "refractive_index_at_589_nm_by_polarisation": {"along a": 1.62, "along b": 1.67, "along c": 1.75}, "birefringence_at_long_wavelengths": 0.113, "birefringence_at_589_nm": 0.128, "abbe_number": 48, "onset_of_direct_absorption_at_1_per_μm_eV": 5.56, "onset_above_band_gap_eV": 0.11, "onset_of_direct_absorption_at_10_per_μm_eV": 5.66, "direct_absorption_at_589_nm_per_μm": 0, "efficiency_of_an_ideal_solar_cell_0.5_μm_thick_by_direct_absorption_percent": 0.0}, "structure": {"cell": {"a": 6.595, "b": 10.825, "c": 10.791}, "sites": [["C", "4a", 0.027, 0.043, 0.1227], ["C", "4a", 0.0348, 0.7824, 0.0784], ["C", "4a", 0.0324, 0.8581, 0.9812], ["C", "4a", 0.0328, 0.9955, 0.989], ["C", "4a", 0.0413, 0.8289, 0.2088], ["C", "4a", 0.1251, 0.9596, 0.216], ["H", "4a", 0.034, 0.6834, 0.0624], ["H", "4a", 0.0854, 0.1371, 0.126], ["H", "4a", 0.1121, 0.3256, 0.2521], ["H", "4a", 0.1027, 0.9989, 0.3081], ["H", "4a", 0.135, 0.7673, 0.2646], ["H", "4a", 0.157, 0.0374, 0.9379], ["H", "4a", 0.2122, 0.0405, 0.6964], ["O", "4a", 0.0048, 0.4737, 0.9767], ["O", "4a", 0.1531, 0.5455, 0.5685], ["O", "4a", 0.1836, 0.275, 0.971], ["O", "4a", 0.1913, 0.5469, 0.3491], ["S", "4a", 0.1907, 0.4068, 0.9673], ["Cl", "4a", 0.0313, 0.8005, 0.8302]], "relaxed_in": "r²SCAN+rVV10", "starting_structure": "a measured one from the Crystallography Open Database"}, "ground_state": {"method": "r²SCAN+rVV10", "program": "dft", "energy_above_hull_meV_per_atom": 290, "magnetic_order": "none"}, "notes_on_the_results": {"notes": ["Every transition is moved up by 0.99 eV, which makes the least direct gap 5.52 eV, as in HSE06. The band gap in HSE06 is 5.45 eV, and without phonons nothing is absorbed between the two.", "The transition across r²SCAN+rVV10's least direct gap, at Γ, is forbidden or nearly so: its Kane energy 2|p|²/m is under 0.01 eV. The first transition at that point whose mean Kane energy is 1 eV or more lies 0.32 eV higher.", "Some polarisation reaches 1 per μm at 5.55 eV, and at 6.07 eV all of them do, a spread of 0.53 eV. By axis, it is first reached at 6.07 eV along a, 5.55 eV along b and 5.56 eV along c.", "Up to 13 eV, the mean ε₂, smoothed by 0.1 eV, has peaks of 3.4 at 5.9 eV, 0.48 at 7.4 eV, 1.8 at 9.7 eV and 3.8 at 12.4 eV."]}, "run_times": {"this_property": ["HSE06 single point with band energies (76 atoms, 12 k-points, bands at 7 k-points): 1.7 min on 32 vCPUs (Intel Xeon).", "r²SCAN+rVV10 single point with independent-particle optics (76 atoms, 24 k-points, 12-point k-mesh for the optics, 321 bands, k·p interpolation between the k-points): 1.7 min on 16 vCPUs (Intel Xeon).", "r²SCAN+rVV10 single point with independent-particle optics (76 atoms, 24 k-points, 1 k-point for the optics, 124 empty bands): 57 s on 16 vCPUs (Intel Xeon).", "Together these used 98 vCPU-minutes."]}}